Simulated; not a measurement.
{"formula": "BiBS3O12", "space_group": "C2/c", "property": "refractive index and optical absorption", "method": {"name": "r²SCAN with spin–orbit coupling, by independent particles, with the shift that would give HSE06's gap without the coupling, and without excitons, local fields or phonons", "program": "dft", "known_error": "In our tests it missed 15 measured gaps of compounds of Tl, Pb or Bi by 0.4 eV on average, mostly too low, and eight refractive indices were 4% too high."}, "notes": ["Each transition is smeared by 0.1 eV, which limits how well an onset is placed.", "The remaining notes are on the crystal's structure and ground state.", "With spin–orbit coupling a gap in r²SCAN is usually too narrow, so it needn't be nearer the real one than the gap without."], "caution": "The crystal's structure or ground state is in some doubt; see the notes after the results.", "values": {"refractive_index_at_long_wavelengths": 1.7, "electronic_permittivity": 2.91, "refractive_index_at_589_nm": 1.73, "refractive_index_at_589_nm_by_polarisation": {"along b": 1.71, "nearly perpendicular to the bc plane": 1.72, "at 4° from c": 1.75}, "birefringence_at_long_wavelengths": 0.032, "birefringence_at_589_nm": 0.033, "abbe_number": 43, "onset_of_direct_absorption_at_1_per_μm_eV": 4.99, "onset_above_band_gap_eV": 0.02, "onset_of_direct_absorption_at_10_per_μm_eV": 5.07, "direct_absorption_at_589_nm_per_μm": 0, "efficiency_of_an_ideal_solar_cell_0.5_μm_thick_by_direct_absorption_percent": 0.0}, "structure": {"cell": {"a": 13.614, "b": 11.55, "c": 11.179, "beta": 93.21}, "sites": [["Bi", "8f", 0.1842, 0.0541, 0.1556], ["B", "8f", 0.0001, 0.3313, 0.5311], ["S", "8f", 0.0735, 0.1498, 0.422], ["S", "8f", 0.1266, 0.4854, 0.0778], ["S", "8f", 0.1387, 0.2008, 0.8594], ["O", "8f", 0.025, 0.1325, 0.1337], ["O", "8f", 0.037, 0.2534, 0.88], ["O", "8f", 0.041, 0.4323, 0.5977], ["O", "8f", 0.0776, 0.3672, 0.0599], ["O", "8f", 0.0786, 0.275, 0.4692], ["O", "8f", 0.0936, 0.0721, 0.5223], ["O", "8f", 0.117, 0.1079, 0.7746], ["O", "8f", 0.1506, 0.1468, 0.3367], ["O", "8f", 0.176, 0.4816, 0.4721], ["O", "8f", 0.1842, 0.4765, 0.1887], ["O", "8f", 0.1819, 0.1602, 0.9744], ["O", "8f", 0.1987, 0.2918, 0.8093]], "relaxed_in": "r²SCAN", "starting_structure": "a calculated one from the Open Quantum Materials Database"}, "ground_state": {"method": "r²SCAN", "program": "dft", "energy_above_hull_meV_per_atom": 0, "magnetic_order": "none"}, "notes_on_the_results": {"notes": ["Every transition is moved up by 1.06 eV, which without the coupling would make the least direct gap 6.17 eV, as in HSE06. The coupling narrows r²SCAN's least direct gap by 1.19 eV, to 3.92 eV, which the shift makes 4.99 eV. It narrows r²SCAN's band gap by 1.21 eV, and the same change turns the 6.17 eV in HSE06 into 4.96 eV.", "All polarisations reach 1 per μm together, at 4.99 eV.", "Up to 12 eV, the mean ε₂, smoothed by 0.1 eV, has peaks of 1.2 at 5.3 eV, 1.8 at 7.4 eV and 2.0 at 9.9 eV.", "Without the coupling, by the same functional and shift, absorption would reach 1 per μm at 6.17 eV, which is at its band gap of 6.17 eV; the spread between polarisations would be 0.09 eV; the index at 589 nm would be 1.70; the Abbe number would be 54.7; a film's efficiency would be 0.0%.", "The remaining notes are on the crystal's structure and ground state.", "The ground state's band edges weren't searched for again with spin–orbit coupling, so its gap with that may be too wide.", "Without spin–orbit coupling, a wide gap in r²SCAN of an oxide of Bi is typically within about 10% of the measured edge of absorption."]}, "run_times": {"this_property": ["r²SCAN single point (68 atoms, 16 k-points): 13 s on 16 vCPUs (AMD EPYC).", "HSE06 single point with band energies (68 atoms, 9 k-points, bands at 6 k-points): 48 s on 32 vCPUs (AMD EPYC).", "r²SCAN+SOC single point with band energies (68 atoms, 16 k-points, with a search for the band edges over many further k-points): 64 s on 16 vCPUs (AMD EPYC).", "r²SCAN+SOC single point with independent-particle optics (68 atoms, 18 k-points, 144-point k-mesh for the optics, 816 bands): 21 min on 16 vCPUs (AMD EPYC).", "r²SCAN single point with independent-particle optics, 2 runs (68 atoms, 408 bands): 71 s (24 k-points, 12-point k-mesh for the optics, k·p interpolation between the k-points) and 2.4 min (18 k-points, 144-point k-mesh for the optics) on 16 vCPUs (AMD EPYC).", "Together these used 7.3 vCPU-hours."]}}